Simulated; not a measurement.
{"formula": "CaRh2Zn4", "space_group": "P4_2/mnm", "property": "optical response and colour of a metal", "method": {"name": "r²SCAN", "program": "dft", "known_error": "In our tests on 21 metals, its reflectance near 633 nm missed the measured one by 4 percentage points in the median, but by 19 to 28 in copper, TiN and AuAl₂, and in an earlier test by 38 in VN."}, "notes": ["The spectrum is that of independent particles, without local fields or spin–orbit coupling. The free electrons' damping isn't calculated, but taken as 0.1 eV. The transitions between bands are smeared by 0.1 eV, and their lifetimes, which would smooth peaks and dips, are left out.", "A reflectance is a flat surface's at normal incidence, and the colour is that of its mirror reflection in daylight. They and ε are means over polarisations. The film is free-standing and has that mean ε, and the sunlight is AM1.5G. The sphere is far smaller than the wavelength, and a value for a range is a mean over photon energy.", "The lowest plasmon is taken as the first energy at which ε₁ rises through zero with an ε₂ under 2, or under 5 if that zero is sharp. The strongest peak of energy loss can lie far higher."], "values": {"unscreened_plasma_energy_of_free_electrons_eV": 5.03, "least_unscreened_plasma_energy_over_polarisations_eV": 4.33, "polarisation_of_plasmon_and_onset": "along c", "lowest_plasmon_eV": 6.34, "interband_onset_eV": null, "reflectance_percent": {"450 nm": 53, "550 nm": 59, "633 nm": 61, "650 nm": 61}, "permittivity_at_633_nm": {"ε1": -7.2, "ε2": 16}, "interband_ε2": {"0.5 eV": 50, "0.75 eV": 38, "1 eV": 32, "1.25 eV": 26, "1.5 eV": 23, "2 eV": 15, "3 eV": 10, "5 eV": 4.9}, "plasmonic_quality_−ε1/ε2_at_633_nm": 0.45, "colour_CIELAB": {"L*": 81, "a*": -1, "b*": 5, "C*": 5}, "sunlight_absorbed_by_an_opaque_piece_percent": 36, "daylight_through_a_10_nm_film_percent": 30, "width_of_hyperbolic_range_eV": 0.0, "absorption_of_a_small_sphere_in_water_um2_per_um3": {"400 to 700 nm": 20, "700 to 1350 nm": 5.0}, "mean_interband_ε2_from_800_to_2500_nm": 32}, "structure": {"cell": {"a": 7.514, "c": 4.08}, "sites": [["Ca", "2a", 0, 0, 0], ["Rh", "4f", 0.2751, 0.2751, 0], ["Zn", "8i", 0.1502, 0.592, 0]], "relaxed_in": "r²SCAN", "starting_structure": "a calculated one from the Alexandria database"}, "ground_state": {"method": "r²SCAN", "program": "dft", "energy_above_hull_meV_per_atom": 89, "magnetic_order": "none"}, "notes_on_the_results": {"notes": ["The free electrons' plasma energy is 5.03 eV (4.3 across c and 6.2 along c). The plasmon is given for light polarised along c, where the crystal conducts best. That polarisation's ε₁ first rises through zero at 5.97 eV, but with an ε₂ of 3.4 that is too damped to count as a plasmon. With such a loss a zero counts only if its width is under a fifth of its energy, and this one's width is 2.06 eV. The lowest zero that is sharp, or has little loss, is the plasmon at 6.34 eV. By axis, the lowest plasmons are: none under 8 eV across c and 6.34 eV (a zero at 5.97 eV is too damped) along c.", "Up to 8 eV, the mean ε₂ of the transitions between bands has a local peak of 4.7 at 6.8 eV. For light polarised along c, the ε₂ of the transitions between bands is already over 1 at 0.3 eV, the lowest energy that is looked at, so no onset is given. A clear window, in which it stays under 1 just above the plasmon, is looked for only where the plasmon lies under 5 eV.", "At 633 nm, by axis, ε is −3.5 + 16i across c and −15 + 15i along c. Depending on the polarisation, it reflects 55% across c and 72% along c, a contrast of 17 points.", "The absorption of a small sphere of it in water has no strong, clear peak between 0.5 and 5 eV, but rises to 94 μm² per μm³ by 5 eV. The sphere's plasmon needs ε₁ near −3.5 and a small ε₂.", "From 6.34 eV to 6.74 eV, ε₁ is negative for one polarisation and positive for another, and that is the widest of several such stretches. But to count as hyperbolic it has to be larger in size than ε₂ in both, and no such range is 0.05 eV wide. Within that stretch it comes nearest at 6.41 eV, where ε is −0.63 + 3.4i across c and 0.60 + 3.1i along c."]}, "run_times": {"this_property": ["r²SCAN single point with independent-particle optics (14 atoms, 252 k-points, 63-point k-mesh for the optics, 195 bands, k·p interpolation between the k-points): 2.9 min on 4 vCPUs (Intel Xeon)."]}}